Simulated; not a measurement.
{"formula": "C15H10ClNO", "space_group": "P-1", "property": "spin–orbit splittings at the band edges", "method": {"name": "r²SCAN with spin–orbit coupling", "program": "dft", "known_error": "In our tests on 11 semiconductors with no atom heavier than tellurium, r²SCAN's split-off energies were typically 5% under the measured ones (in Carrier and Wei, arXiv:cond-mat/0403409), while its gaps are usually too narrow, and its spin splittings have had only one test against measurement (Sakano et al., arXiv:1205.3005)."}, "notes": ["The bands, and so the gap, were made self-consistent with spin–orbit coupling, with no atom moved.", "The crystal has an inversion, which with time reversal keeps every level twofold, so no band's spins are split.", "Coordinates of k are in the reciprocal axes of the conventional cell.", "The remaining notes are on the crystal's structure and ground state.", "In a crystal of molecules, the gap in r²SCAN+rVV10 was typically 35 to 45% narrower than by G₀W₀ in our tests."], "values": {"r²SCAN_gap_without_the_coupling_eV": 3.3, "r²SCAN_gap_with_the_coupling_eV": 3.3, "valence_top_at": "zone-boundary point k = (0.5, −0.5, 0)", "conduction_bottom_at": "near k = (0.42, −0.42, 0)", "valence_spin_splitting_meV": 0, "valence_spin_splitting_coefficient_α_eV_Å": 0, "conduction_spin_splitting_meV": 0, "conduction_spin_splitting_coefficient_α_eV_Å": 0}, "structure": {"cell": {"a": 5.669, "b": 7.025, "c": 14.404, "alpha": 79.02, "beta": 82.17, "gamma": 89.86}, "sites": [["C", "2i", 0.0145, 0.0031, 0.3107], ["C", "2i", 0.0342, 0.9005, 0.8539], ["C", "2i", 0.1031, 0.0973, 0.2191], ["C", "2i", 0.1775, 0.6009, 0.2027], ["C", "2i", 0.1841, 0.5164, 0.2978], ["C", "2i", 0.1995, 0.2595, 0.4957], ["C", "2i", 0.2108, 0.0877, 0.6706], ["C", "2i", 0.2577, 0.9908, 0.8373], ["C", "2i", 0.3034, 0.1834, 0.5742], ["C", "2i", 0.3452, 0.0844, 0.7454], ["C", "2i", 0.3726, 0.5902, 0.1341], ["C", "2i", 0.3882, 0.4221, 0.3252], ["C", "2i", 0.3946, 0.3291, 0.4247], ["C", "2i", 0.4156, 0.5869, 0.7439], ["C", "2i", 0.4244, 0.5044, 0.8389], ["H", "2i", 0.0122, 0.2663, 0.4888], ["H", "2i", 0.0189, 0.6746, 0.1824], ["H", "2i", 0.0306, 0.5231, 0.351], ["H", "2i", 0.1199, 0.0021, 0.3682], ["H", "2i", 0.2755, 0.1708, 0.2045], ["H", "2i", 0.2589, 0.6624, 0.7229], ["H", "2i", 0.2729, 0.5165, 0.892], ["H", "2i", 0.3614, 0.9885, 0.8953], ["H", "2i", 0.3654, 0.6538, 0.0598], ["H", "2i", 0.5181, 0.1572, 0.7318], ["O", "2i", 0.4573, 0.7942, 0.4472], ["N", "2i", 0.4, 0.7022, 0.5422], ["Cl", "2i", 0.0774, 0.2209, 0.032]], "relaxed_in": "r²SCAN+rVV10", "starting_structure": "a measured one from the Crystallography Open Database"}, "ground_state": {"method": "r²SCAN+rVV10", "program": "dft", "energy_above_hull_meV_per_atom": 298, "magnetic_order": "none"}, "notes_on_the_results": {"notes": ["Without the coupling, neither edge is a threefold level that lies clear of the other bands, so no split-off energy is given."]}, "run_times": {"this_property": ["r²SCAN single point, 2 runs (56 atoms): 9 s (24 k-points) and 31 s (80 k-points) on 16 vCPUs (Intel Xeon).", "r²SCAN single point with band energies, 3 runs (56 atoms, 24 k-points): from 21 s (bands at 30 k-points) to 42 s (bands at 110 k-points) on 16 vCPUs (Intel Xeon), summing to 89 s.", "r²SCAN+SOC single point with band energies (56 atoms, 24 k-points, with a search for the band edges over many further k-points): 19 s on 16 vCPUs (AMD EPYC).", "Together these used 39 vCPU-minutes."]}}